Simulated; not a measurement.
{"material": "monolayer ZrNCl on Cu(110)", "family": "contacts to monolayer semiconductors", "design": {"channel": "ZrNCl", "contact": "Cu", "face": "(110)"}, "system": "monolayer ZrNCl on Cu(110)", "channel": "ZrNCl", "contact": "Cu", "contact_structure": "fcc", "contact_face": "(110)", "method": "One unstrained sheet on a slab of the contact, relaxed in r²SCAN+rVV10 by our DFT code, with 0.1 eV of Gaussian smearing, from a structure that the learned potential PET-MAD had chosen and relaxed. The Fermi level and the electrostatic potential are from r²SCAN+rVV10 single points in our DFT code. The work of separation is from r²SCAN+rVV10 single points on the whole and its two parts, in our DFT code. The free sheet's HSE06 band edges, from our DFT code, with corrections for spin–orbit coupling and the k-mesh from r²SCAN+rVV10 in VASP 6.6.1 (our patched build), are placed by the electrostatic potential at the sheet's innermost atoms. The values are the cells' weighted mean. The sheet can shift the work function even of this contact's underside, so that is taken from a single point on each bare slab, with the contact's atoms left in place, in r²SCAN+rVV10 in our DFT code. The change in the vacuum level is counted from that bare underside too, so it includes any change that the sheet makes by moving the contact's top atoms.", "check_against_measurements": {"summary": "Against published spectra of 18 monolayers on clean conductors (such as those of Bruix et al.), hole barriers were 0.20 eV off (root mean square, and 0.64 at worst), and the change from one channel to another 0.13 eV off, while three monolayer transistors' electron barriers (Xing et al. and Liu et al.) were 0.16 to 0.63 eV under the calculated ones. The change from one contact to another is much less sure: in those spectra it was 0.23 eV off, no better than predicting no change (0.20), and in devices, mostly of thicker flakes that were calculated as one sheet, it was 0.34 eV off against 0.42, a gain that rests on one laboratory's series, with only 5 of 14 large calculated changes measured at half their size or more. One more measured contact gave no result, as its relaxation didn't settle. A later comparison, with one spectrum each of MoSSe, WSSe, PtTe₂, phosphorene, arsenene and PbI₂ (such as that of Sakano et al.), was worse: their hole barriers were 0.38 eV off (0.73 for phosphorene), and a change of channel 0.41 eV, against 0.73 for predicting none. Beyond those, only the dichalcogenides of Mo and W, PtSe₂, InSe and GaSe were compared. The other properties, the metallic compounds and most of the other contacts weren't.", "properties": {"electron barrier": {"bar": "missed, with an error of 0.23 eV in a change of contact in spectra, against 0.20 for predicting no change, though it met the bar in devices and, over all the spectra, for a change of channel", "least_change_taken_as_resolved": "0.45 eV"}, "hole barrier": {"bar": "missed, with an error of 0.23 eV in a change of contact in spectra, against 0.20 for predicting no change, though it met the bar in devices and, over all the spectra, for a change of channel", "least_change_taken_as_resolved": "0.45 eV"}}, "failed": {"a barrier's change between two contacts, against spectra": "an error in a change of 0.23 eV, against a bar of 0.40 and 0.20 for predicting no change, though it beat that against devices"}}, "limits": "This is an ideal, clean and static contact to an undoped sheet, unlike a metal that is evaporated straight onto one. The free sheet's edges are moved rigidly, which leaves out the contact's screening of the gap and the mixing of their states. Barriers read from transistors can be far lower. Only pure Fe, Co and Ni have spin, and no charge density wave is looked for, though a contact's free top layer can relax into one. A thin slab's work function and the change in its vacuum level swing with its thickness, and the sheet can settle differently on each slab. Here the two slabs' changes are 0.14 eV apart (3.1% of the work function).", "definitions": "The electron barrier is the sheet's conduction edge less the Fermi level, and the hole barrier the Fermi level less its valence edge. The spacing is between the two facing planes of atoms. The work of separation parts the two without letting either relax.", "free_sheet": {"structure": "β", "lattice_A": [3.604, 3.604], "ionisation_energy_eV": 7.379, "electron_affinity_eV": 4.498}, "values": {"electron_barrier_eV": null, "hole_barrier_eV": null, "work_function_of_slab_underside_eV": 4.501, "vacuum_level_change_on_adding_sheet_eV": 0.167, "rigid_work_of_separation_J_per_m2": 0.501, "spacing_between_outer_planes_A": 2.466}, "cells": [{"contact_thickness": "7 planes", "contact_strains": [0.012, -0.0084], "area_A2": 44.99, "weight": 0.5, "values": {"electron_barrier_eV": null, "hole_barrier_eV": null, "work_function_of_slab_underside_eV": 4.455, "vacuum_level_change_on_adding_sheet_eV": 0.236, "rigid_work_of_separation_J_per_m2": 0.492, "spacing_between_outer_planes_A": 2.514}, "largest_force_eV_per_A": 0.013, "structure_from_learned_potential": {"cell_A": [[3.604, 0.0, 0.0], [0.0, 12.483, 0.0], [0.0, 0.0, 30.068]], "symbols": ["Zr", "Zr", "N", "N", "Cl", "Cl", "Zr", "Zr", "N", "N", "Cl", "Cl", "Zr", "Zr", "N", "N", "Cl", "Cl", "Zr", "Zr", "N", "N", "Cl", "Cl", "Cu", "Cu", "Cu", "Cu", "Cu", "Cu", "Cu", "Cu", "Cu", "Cu", "Cu", "Cu", "Cu", "Cu", "Cu", "Cu", "Cu", "Cu", "Cu", "Cu", "Cu", "Cu", "Cu", "Cu", "Cu", "Cu", "Cu", "Cu", "Cu", "Cu", "Cu", "Cu", "Cu", "Cu", "Cu"], "positions_A": [[2.684, 0.426, 21.272], [4.48, 1.463, 18.672], [2.675, 0.425, 19.07], [4.481, 1.464, 20.809], [2.682, 2.508, 23.068], [2.733, 2.504, 16.761], [4.5, 3.547, 21.267], [6.303, 4.578, 18.661], [4.506, 3.54, 19.065], [6.303, 4.586, 20.797], [4.492, 5.631, 23.057], [4.446, 5.59, 16.745], [2.686, 6.666, 21.255], [4.485, 7.708, 18.654], [2.679, 6.664, 19.045], [4.484, 7.706, 20.787], [2.686, 8.741, 23.055], [2.748, 8.75, 16.744], [4.503, 9.787, 21.26], [6.307, 10.833, 18.666], [4.51, 9.792, 19.052], [6.307, 10.825, 20.798], [4.494, 11.859, 23.066], [4.44, 11.905, 16.754], [0.018, -0.022, 14.391], [-0.018, 2.498, 14.403], [0.02, 5.015, 14.394], [-0.012, 7.502, 14.359], [-0.012, 9.971, 14.356], [1.805, 11.233, 13.201], [1.801, 1.247, 13.213], [1.802, 3.747, 13.213], [1.807, 6.243, 13.201], [1.792, 8.738, 13.19], [3.604, 9.987, 11.941], [3.604, 12.483, 11.941], [3.604, 2.497, 11.941], [3.604, 4.993, 11.941], [3.604, 7.49, 11.941], [1.802, 8.738, 10.668], [1.802, 11.235, 10.668], [1.802, 1.248, 10.668], [1.802, 3.745, 10.668], [1.802, 6.242, 10.668], [3.604, 7.49, 9.444], [3.604, 9.987, 9.444], [3.604, 0.0, 9.444], [3.604, 2.497, 9.444], [3.604, 4.993, 9.444], [1.802, 6.242, 8.124], [1.802, 8.738, 8.124], [1.802, 11.235, 8.124], [1.802, 1.248, 8.124], [1.802, 3.745, 8.124], [0.0, 4.993, 7.0], [0.0, 7.49, 7.0], [0.0, 9.987, 7.0], [0.0, 0.0, 7.0], [0.0, 2.497, 7.0]]}, "structure_after_dft": {"cell_A": [[3.604, 0.0, 0.0], [0.0, 12.483, 0.0], [0.0, 0.0, 30.068]], "symbols": ["Zr", "Zr", "N", "N", "Cl", "Cl", "Zr", "Zr", "N", "N", "Cl", "Cl", "Zr", "Zr", "N", "N", "Cl", "Cl", "Zr", "Zr", "N", "N", "Cl", "Cl", "Cu", "Cu", "Cu", "Cu", "Cu", "Cu", "Cu", "Cu", "Cu", "Cu", "Cu", "Cu", "Cu", "Cu", "Cu", "Cu", "Cu", "Cu", "Cu", "Cu", "Cu", "Cu", "Cu", "Cu", "Cu", "Cu", "Cu", "Cu", "Cu", "Cu", "Cu", "Cu", "Cu", "Cu", "Cu"], "positions_A": [[2.679, 0.422, 21.316], [4.48, 1.46, 18.72], [2.675, 0.422, 19.134], [4.479, 1.461, 20.868], [2.682, 2.504, 23.121], [2.719, 2.503, 16.839], [4.49, 3.542, 21.314], [6.294, 4.579, 18.716], [4.496, 3.539, 19.131], [6.294, 4.582, 20.864], [4.488, 5.625, 23.116], [4.458, 5.604, 16.839], [2.68, 6.662, 21.309], [4.48, 7.705, 18.715], [2.675, 6.661, 19.125], [4.48, 7.704, 20.861], [2.682, 8.742, 23.116], [2.707, 8.742, 16.849], [4.487, 9.784, 21.312], [6.29, 10.826, 18.72], [4.491, 9.788, 19.129], [6.29, 10.824, 20.866], [4.485, 11.863, 23.121], [4.451, 11.883, 16.842], [0.011, -0.014, 14.338], [-0.014, 2.497, 14.349], [0.013, 5.008, 14.337], [-0.005, 7.498, 14.309], [-0.004, 9.978, 14.309], [1.807, 11.234, 13.163], [1.8, 1.247, 13.173], [1.8, 3.746, 13.173], [1.807, 6.243, 13.162], [1.796, 8.738, 13.156], [3.604, 9.987, 11.882], [3.604, 12.483, 11.882], [3.604, 2.497, 11.882], [3.604, 4.993, 11.882], [3.604, 7.49, 11.882], [1.802, 8.738, 10.619], [1.802, 11.235, 10.619], [1.802, 1.248, 10.619], [1.802, 3.745, 10.619], [1.802, 6.242, 10.619], [3.604, 7.49, 9.387], [3.604, 9.987, 9.387], [3.604, 0.0, 9.387], [3.604, 2.497, 9.387], [3.604, 4.993, 9.387], [1.802, 6.242, 8.068], [1.802, 8.738, 8.068], [1.802, 11.235, 8.068], [1.802, 1.248, 8.068], [1.802, 3.745, 8.068], [0.0, 4.993, 6.938], [0.0, 7.49, 6.938], [0.0, 9.987, 6.938], [0.0, 0.0, 6.938], [0.0, 2.497, 6.938]]}}, {"contact_thickness": "8 planes", "contact_strains": [0.012, -0.0084], "area_A2": 44.99, "weight": 0.5, "values": {"electron_barrier_eV": null, "hole_barrier_eV": null, "work_function_of_slab_underside_eV": 4.546, "vacuum_level_change_on_adding_sheet_eV": 0.098, "rigid_work_of_separation_J_per_m2": 0.51, "spacing_between_outer_planes_A": 2.419}, "largest_force_eV_per_A": 0.034, "structure_from_learned_potential": {"cell_A": [[3.604, 0.0, 0.0], [0.0, 12.483, 0.0], [0.0, 0.0, 31.34]], "symbols": ["Zr", "Zr", "N", "N", "Cl", "Cl", "Zr", "Zr", "N", "N", "Cl", "Cl", "Zr", "Zr", "N", "N", "Cl", "Cl", "Zr", "Zr", "N", "N", "Cl", "Cl", "Cu", "Cu", "Cu", "Cu", "Cu", "Cu", "Cu", "Cu", "Cu", "Cu", "Cu", "Cu", "Cu", "Cu", "Cu", "Cu", "Cu", "Cu", "Cu", "Cu", "Cu", "Cu", "Cu", "Cu", "Cu", "Cu", "Cu", "Cu", "Cu", "Cu", "Cu", "Cu", "Cu", "Cu", "Cu", "Cu", "Cu", "Cu", "Cu", "Cu"], "positions_A": [[2.682, 0.426, 22.544], [4.478, 1.463, 19.944], [2.673, 0.425, 20.343], [4.479, 1.464, 22.081], [2.681, 2.509, 24.34], [2.729, 2.504, 18.035], [4.498, 3.548, 22.54], [6.301, 4.579, 19.933], [4.504, 3.54, 20.337], [6.302, 4.587, 22.07], [4.491, 5.632, 24.329], [4.445, 5.592, 18.018], [2.684, 6.667, 22.528], [4.483, 7.708, 19.927], [2.677, 6.664, 20.318], [4.482, 7.707, 22.059], [2.684, 8.741, 24.328], [2.743, 8.75, 18.019], [4.501, 9.787, 22.533], [6.304, 10.834, 19.938], [4.508, 9.792, 20.325], [6.306, 10.825, 22.071], [4.492, 11.86, 24.338], [4.437, 11.905, 18.028], [0.018, -0.021, 15.661], [-0.017, 2.498, 15.673], [0.02, 5.014, 15.664], [-0.013, 7.501, 15.629], [-0.013, 9.972, 15.625], [1.805, 11.233, 14.468], [1.801, 1.247, 14.479], [1.802, 3.746, 14.48], [1.806, 6.243, 14.468], [1.792, 8.737, 14.458], [3.604, 9.987, 13.206], [3.604, 12.483, 13.206], [3.604, 2.497, 13.206], [3.604, 4.993, 13.206], [3.604, 7.49, 13.206], [1.802, 8.738, 11.938], [1.802, 11.235, 11.938], [1.802, 1.248, 11.938], [1.802, 3.745, 11.938], [1.802, 6.242, 11.938], [3.604, 7.49, 10.691], [3.604, 9.987, 10.691], [3.604, 0.0, 10.691], [3.604, 2.497, 10.691], [3.604, 4.993, 10.691], [1.802, 6.242, 9.441], [1.802, 8.738, 9.441], [1.802, 11.235, 9.441], [1.802, 1.248, 9.441], [1.802, 3.745, 9.441], [0.0, 4.993, 8.136], [0.0, 7.49, 8.136], [0.0, 9.987, 8.136], [0.0, 0.0, 8.136], [0.0, 2.497, 8.136], [1.802, 3.745, 7.0], [1.802, 6.242, 7.0], [1.802, 8.738, 7.0], [1.802, 11.235, 7.0], [1.802, 1.248, 7.0]]}, "structure_after_dft": {"cell_A": [[3.604, 0.0, 0.0], [0.0, 12.483, 0.0], [0.0, 0.0, 31.34]], "symbols": ["Zr", "Zr", "N", "N", "Cl", "Cl", "Zr", "Zr", "N", "N", "Cl", "Cl", "Zr", "Zr", "N", "N", "Cl", "Cl", "Zr", "Zr", "N", "N", "Cl", "Cl", "Cu", "Cu", "Cu", "Cu", "Cu", "Cu", "Cu", "Cu", "Cu", "Cu", "Cu", "Cu", "Cu", "Cu", "Cu", "Cu", "Cu", "Cu", "Cu", "Cu", "Cu", "Cu", "Cu", "Cu", "Cu", "Cu", "Cu", "Cu", "Cu", "Cu", "Cu", "Cu", "Cu", "Cu", "Cu", "Cu", "Cu", "Cu", "Cu", "Cu"], "positions_A": [[2.681, 0.423, 22.524], [4.481, 1.462, 19.937], [2.676, 0.424, 20.338], [4.482, 1.462, 22.078], [2.685, 2.505, 24.327], [2.729, 2.506, 18.034], [4.492, 3.543, 22.521], [6.298, 4.581, 19.932], [4.499, 3.54, 20.335], [6.296, 4.584, 22.073], [4.49, 5.628, 24.322], [4.451, 5.599, 18.031], [2.682, 6.664, 22.514], [4.481, 7.708, 19.93], [2.677, 6.662, 20.326], [4.483, 7.706, 22.068], [2.684, 8.743, 24.322], [2.717, 8.744, 18.042], [4.488, 9.786, 22.519], [6.292, 10.829, 19.936], [4.493, 9.79, 20.33], [6.291, 10.826, 22.075], [4.487, 11.863, 24.328], [4.443, 11.892, 18.034], [0.014, -0.021, 15.626], [-0.018, 2.495, 15.636], [0.017, 5.011, 15.627], [-0.008, 7.499, 15.595], [-0.006, 9.973, 15.595], [1.808, 11.229, 14.455], [1.799, 1.244, 14.465], [1.8, 3.748, 14.465], [1.808, 6.245, 14.456], [1.793, 8.737, 14.449], [3.604, 9.987, 13.186], [3.604, 12.483, 13.186], [3.604, 2.497, 13.186], [3.604, 4.993, 13.186], [3.604, 7.49, 13.186], [1.802, 8.738, 11.938], [1.802, 11.235, 11.938], [1.802, 1.248, 11.938], [1.802, 3.745, 11.938], [1.802, 6.242, 11.938], [3.604, 7.49, 10.684], [3.604, 9.987, 10.684], [3.604, 0.0, 10.684], [3.604, 2.497, 10.684], [3.604, 4.993, 10.684], [1.802, 6.242, 9.447], [1.802, 8.738, 9.447], [1.802, 11.235, 9.447], [1.802, 1.248, 9.447], [1.802, 3.745, 9.447], [0.0, 4.993, 8.148], [0.0, 7.49, 8.148], [0.0, 9.987, 8.148], [0.0, 0.0, 8.148], [0.0, 2.497, 8.148], [1.802, 3.745, 7.018], [1.802, 6.242, 7.018], [1.802, 8.738, 7.018], [1.802, 11.235, 7.018], [1.802, 1.248, 7.018]]}}], "notes_on_the_results": {"why_null": "Values of electron_barrier_eV and hole_barrier_eV that aren't known to be sound are left out."}, "run_times": ["starting structure from the learned potential PET-MAD, 2 runs (59 to 64 atoms): 59 to 62 s each on 16 vCPUs (AMD EPYC).", "r²SCAN+rVV10 relaxation in our DFT code, 2 runs (59 to 64 atoms): 272 to 384 s each on 16 vCPUs (AMD EPYC).", "r²SCAN+rVV10 single point in our DFT code, 2 runs (59 to 64 atoms): 209 to 333 s each on 16 vCPUs (Intel Xeon).", "r²SCAN+rVV10 single points on the whole and its two parts in our DFT code, 2 runs (59 to 64 atoms): 235 to 411 s each on 16 vCPUs (AMD EPYC, Intel Xeon).", "single point in r²SCAN+rVV10, in our DFT code, 2 runs (35 to 40 atoms): 81 to 86 s each on 8 vCPUs (AMD EPYC, Intel Xeon)."]}